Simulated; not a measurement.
{"material": "Nb(110) on HfO₂(210) (polar orthorhombic hafnia structure)", "family": "metal films on oxides and halides", "design": {"metal": "Nb(110)", "substrate": "o-HfO2(210)"}, "interface": "Nb(110) on HfO₂(210) (polar orthorhombic hafnia structure)", "metal_structure": "bcc", "model": "A clean film on a clean face, at 0 K. It is strained to a common cell with at least six of its atoms to a layer, and never to a smaller one or a multiple of that, even where the two lattices match, so it usually meets the face at many different sites. The work of adhesion is the work to part them, or twice the metal's surface energy if that is less. The contact angle follows from it by the Young–Dupré equation.", "method": "r²SCAN+rVV10 with PAW at 450 eV, in the DFT code. The learned potential PET-MAD searched for the face's reconstruction and the film's placing, and DFT relaxed the lowest that it found, with the ceramic's lower half held and the film's outer layers rigid. There is no dipole correction. Each material's crystal and surface energy, and an insulator's band edges, were calculated once beforehand, and aren't among this design's timed runs.", "check_against_measurements": {"summary": "The work of adhesion was compared with published wetting, mostly read at second hand (Harding 1970, Ogino 1973, Li 1992, Gladkikh 2015, and others). Nearly all is of liquid drops, whose works were divided by 0.78, the median ratio of the liquids' measured tensions to the calculated surface energies. On 46 pairs, changes were 0.73 J/m² off, against 0.84 for predicting none, but changes of substrate alone were no better than predicting none, and Fe, Co and Ni on silica came out about 1 J/m² too low. So the least change is supported only for a change of metal. A single contact angle, fitted to all pairs, does better, at 0.60. Pairs that reacted in the laboratory were left out, though some are allowed here, such as Ti on MgO. The angle was not scored, and the height and the barrier are unchecked. Three pairs that were found later, on Y₂O₃ and BaTiO₃, were missed by 0.4 to 0.6 J/m², and leave those figures nearly as they are. Only 16 of the listed crystals were compared, so the rest are unchecked, as are films of Sb, Bi and compounds.", "properties": {"work of adhesion": {"bar": "missed, with an error in a change of 0.73 J/m² where at most 0.45 was allowed, and 73% of signs right where 80% were needed", "least_change_taken_as_resolved": "0.8 J/m²"}}, "failed": {"a work of adhesion's change between two substrates": "an error in a change of 0.68 J/m², against a bar of 0.45 and 0.60 for predicting no change"}}, "work_of_adhesion_J_per_m2": 1.73, "work_to_part_J_per_m2": 1.73, "work_to_part_before_sides_relax_J_per_m2": 3.26, "work_to_part_by_PET_MAD_J_per_m2": 1.44, "given_back_as_sides_relax_J_per_m2": {"film": 0.43, "ceramic": 1.1}, "contact_angle_degrees": 108, "metal_surface_energy_J_per_m2": 2.48, "ceramic_surface_energy_mean_of_both_faces_J_per_m2": 1.91, "first_layer_above_highest_ceramic_atom_angstrom": 1.49, "first_layer_to_nearest_ceramic_atom": {"Nb–O": {"least_angstrom": 2.02, "mean_angstrom": 2.58, "film_atoms": 15, "film_atoms_near_the_least": 9, "near_means_within_angstrom": 0.35}, "Nb–Hf": {"least_angstrom": 2.78, "mean_angstrom": 3.17, "film_atoms": 15, "film_atoms_near_the_least": 8, "near_means_within_angstrom": 0.35}}, "in_the_top_angstrom_of_a_cell_of_the_bare_face": "4 O and 2 Hf", "area_angstrom2": 114.2, "film_principal_strains": [0.0206, -0.0287], "angle_as_laid_between_film_shortest_in_plane_bond_and_face_shortest_repeat_degrees": 53.4, "k_mesh": [3, 2, 1], "electron_barrier_with_HSE06_edges_eV": 1.81, "ceramic_HSE06_gap_on_its_mesh_eV": 6.14, "barrier_range_over_the_middle_atoms_eV": 0.78, "barrier_definition": "The bulk's HSE06 conduction edge, lined up on the electrostatic potential at the slab's middle atoms, less the slab's r²SCAN+rVV10 Fermi level. The range is the span of those atoms' line-ups. That span is between single sites of a thin, relaxed slab, and isn't the mean's error. In 173 test designs the innermost atoms alone moved the mean by at most about 0.25 eV.", "bulk_HSE06_and_r2SCAN_edges_seconds_on_16_CPUs": 103, "crystals": ["HfO₂ is indexed in Pca21, with a = 5.230 Å, b = 5.018 Å, c = 5.045 Å, as DFT relaxed it. It started from the Materials Project's entry mp-685097, which PET-MAD relaxed first."], "structure_relaxed_by_PET_MAD": {"cell_angstrom": [[0.0, -10.09, 0.0], [11.317, -5.045, 0.0], [0.0, 0.0, 28.723]], "elements": ["O", "O", "Hf", "Hf", "Hf", "Hf", "O", "O", "O", "O", "O", "O", "O", "O", "O", "O", "O", "O", "Hf", "Hf", "Hf", "Hf", "O", "O", "O", "O", "Hf", "Hf", "Hf", "Hf", "O", "O", "O", "O", "O", "O", "O", "O", "O", "O", "O", "O", "Hf", "Hf", "Hf", "Hf", "O", "O", "O", "O", "Hf", "Hf", "Hf", "Hf", "O", "O", "O", "O", "O", "O", "O", "O", "O", "O", "O", "O", "Hf", "Hf", "Hf", "Hf", "O", "O", "O", "O", "Hf", "Hf", "Hf", "Hf", "O", "O", "O", "O", "O", "O", "O", "O", "O", "O", "O", "O", "Hf", "Hf", "Hf", "Hf", "O", "O", "Nb", "Nb", "Nb", "Nb", "Nb", "Nb", "Nb", "Nb", "Nb", "Nb", "Nb", "Nb", "Nb", "Nb", "Nb", "Nb", "Nb", "Nb", "Nb", "Nb", "Nb", "Nb", "Nb", "Nb", "Nb", "Nb", "Nb", "Nb", "Nb", "Nb", "Nb", "Nb", "Nb", "Nb", "Nb", "Nb", "Nb", "Nb", "Nb", "Nb", "Nb", "Nb", "Nb", "Nb", "Nb", "Nb", "Nb", "Nb", "Nb", "Nb", "Nb", "Nb", "Nb", "Nb", "Nb", "Nb", "Nb", "Nb", "Nb", "Nb"], "positions_angstrom": [[10.199, -9.206, 5.508], [10.199, -14.25, 5.508], [0.212, -8.022, 6.302], [0.212, -2.978, 6.302], [5.941, -9.956, 6.146], [5.941, -4.911, 6.146], [4.4, -8.933, 5.5], [4.4, -3.888, 5.5], [7.528, -8.741, 6.277], [7.528, -3.696, 6.277], [7.642, -6.174, 6.505], [7.642, -11.219, 6.505], [1.828, -9.152, 6.467], [1.828, -4.107, 6.467], [1.839, -6.641, 6.583], [1.839, -1.596, 6.583], [5.186, -6.652, 6.861], [5.186, -11.697, 6.861], [3.476, -7.803, 6.874], [3.476, -2.758, 6.874], [9.126, -9.978, 7.008], [9.126, -4.933, 7.008], [10.366, -6.66, 7.223], [10.366, -11.705, 7.223], [5.681, -9.193, 7.959], [5.681, -4.148, 7.959], [7.016, -7.485, 7.928], [7.016, -12.53, 7.928], [1.586, -10.247, 8.193], [1.586, -5.202, 8.193], [11.048, -9.111, 8.012], [11.048, -14.156, 8.012], [3.173, -8.876, 8.583], [3.173, -3.831, 8.583], [3.252, -6.34, 8.79], [3.252, -11.385, 8.79], [8.513, -8.822, 8.686], [8.513, -13.867, 8.686], [8.553, -6.32, 8.994], [8.553, -11.365, 8.994], [0.805, -6.847, 9.258], [0.805, -1.802, 9.258], [10.24, -7.563, 9.221], [10.24, -12.608, 9.221], [4.739, -10.086, 9.523], [4.739, -5.041, 9.523], [5.848, -6.874, 9.529], [5.848, -11.919, 9.529], [1.374, -9.378, 10.216], [1.329, -4.323, 10.238], [2.496, -7.582, 10.291], [2.49, -2.572, 10.293], [8.327, -10.07, 10.509], [8.354, -4.998, 10.517], [6.445, -9.348, 10.562], [6.462, -4.283, 10.551], [10.01, -8.851, 10.808], [10.07, -13.892, 10.821], [10.125, -6.297, 11.203], [10.05, -11.357, 11.078], [4.012, -8.877, 11.109], [4.017, -3.811, 11.068], [4.031, -6.334, 11.245], [4.11, -11.395, 11.383], [7.579, -6.643, 11.728], [7.559, -11.682, 11.827], [5.698, -7.628, 11.523], [5.746, -2.599, 11.593], [0.392, -10.059, 11.763], [0.281, -5.062, 11.815], [1.36, -6.867, 11.84], [1.482, -1.721, 11.944], [8.254, -9.269, 12.522], [8.263, -4.203, 12.501], [9.328, -7.61, 12.599], [9.485, -12.65, 12.609], [3.92, -10.151, 13.052], [3.881, -5.125, 12.934], [2.044, -9.331, 12.925], [2.006, -4.314, 12.817], [5.59, -9.003, 13.303], [5.557, -3.998, 13.197], [5.482, -6.554, 13.305], [5.444, -11.56, 13.67], [10.93, -8.666, 13.23], [10.857, -14.019, 13.343], [11.138, -6.423, 14.602], [10.915, -11.368, 13.639], [2.949, -6.586, 14.004], [2.798, -1.291, 14.654], [1.223, -7.648, 13.823], [1.354, -2.653, 13.802], [7.159, -10.462, 13.71], [7.074, -5.382, 13.576], [8.518, -6.818, 14.248], [8.461, -12.05, 14.273], [10.118, -21.467, 15.798], [7.701, -19.727, 16.405], [5.518, -18.258, 15.502], [3.328, -16.538, 15.992], [1.114, -14.747, 16.249], [10.161, -17.991, 15.949], [7.891, -16.403, 16.24], [5.596, -14.735, 16.188], [3.305, -13.076, 16.161], [1.118, -11.328, 16.331], [10.294, -14.755, 15.771], [7.901, -13.056, 16.035], [5.519, -21.535, 15.995], [3.356, -19.834, 16.167], [1.047, -18.143, 16.569], [10.06, -23.144, 18.419], [7.841, -21.509, 18.447], [5.569, -19.802, 18.442], [3.382, -18.121, 18.537], [1.061, -16.382, 18.528], [10.119, -19.796, 18.413], [7.874, -18.113, 18.493], [5.608, -16.47, 18.43], [3.373, -14.79, 18.522], [1.06, -13.09, 18.515], [10.108, -16.436, 18.443], [7.866, -14.747, 18.498], [5.594, -13.116, 18.462], [3.375, -11.414, 18.512], [1.047, -9.734, 18.594], [10.124, -21.494, 20.892], [7.86, -19.812, 20.892], [5.597, -18.131, 20.892], [3.334, -16.449, 20.892], [1.07, -14.768, 20.892], [10.124, -18.131, 20.892], [7.86, -16.449, 20.892], [5.597, -14.768, 20.892], [3.334, -13.086, 20.892], [1.07, -11.404, 20.892], [10.124, -14.768, 20.892], [7.86, -13.086, 20.892], [5.597, -21.494, 20.892], [3.334, -19.812, 20.892], [1.07, -18.131, 20.892], [10.124, -23.176, 23.223], [7.86, -21.494, 23.223], [5.597, -19.812, 23.223], [3.334, -18.131, 23.223], [1.07, -16.449, 23.223], [10.124, -19.812, 23.223], [7.86, -18.131, 23.223], [5.597, -16.449, 23.223], [3.334, -14.768, 23.223], [1.07, -13.086, 23.223], [10.124, -16.449, 23.223], [7.86, -14.768, 23.223], [5.597, -13.086, 23.223], [3.334, -11.404, 23.223], [1.07, -9.723, 23.223]]}, "structure_relaxed_by_DFT": {"cell_angstrom": [[0.0, -10.09, 0.0], [11.317, -5.045, 0.0], [0.0, 0.0, 28.723]], "elements": ["O", "O", "Hf", "Hf", "Hf", "Hf", "O", "O", "O", "O", "O", "O", "O", "O", "O", "O", "O", "O", "Hf", "Hf", "Hf", "Hf", "O", "O", "O", "O", "Hf", "Hf", "Hf", "Hf", "O", "O", "O", "O", "O", "O", "O", "O", "O", "O", "O", "O", "Hf", "Hf", "Hf", "Hf", "O", "O", "O", "O", "Hf", "Hf", "Hf", "Hf", "O", "O", "O", "O", "O", "O", "O", "O", "O", "O", "O", "O", "Hf", "Hf", "Hf", "Hf", "O", "O", "O", "O", "Hf", "Hf", "Hf", "Hf", "O", "O", "O", "O", "O", "O", "O", "O", "O", "O", "O", "O", "Hf", "Hf", "Hf", "Hf", "O", "O", "Nb", "Nb", "Nb", "Nb", "Nb", "Nb", "Nb", "Nb", "Nb", "Nb", "Nb", "Nb", "Nb", "Nb", "Nb", "Nb", "Nb", "Nb", "Nb", "Nb", "Nb", "Nb", "Nb", "Nb", "Nb", "Nb", "Nb", "Nb", "Nb", "Nb", "Nb", "Nb", "Nb", "Nb", "Nb", "Nb", "Nb", "Nb", "Nb", "Nb", "Nb", "Nb", "Nb", "Nb", "Nb", "Nb", "Nb", "Nb", "Nb", "Nb", "Nb", "Nb", "Nb", "Nb", "Nb", "Nb", "Nb", "Nb", "Nb", "Nb"], "positions_angstrom": [[10.199, -9.206, 5.508], [10.199, -14.25, 5.508], [0.212, -8.022, 6.302], [0.212, -2.978, 6.302], [5.941, -9.956, 6.146], [5.941, -4.911, 6.146], [4.4, -8.933, 5.5], [4.4, -3.888, 5.5], [7.528, -8.741, 6.277], [7.528, -3.696, 6.277], [7.642, -6.174, 6.505], [7.642, -11.219, 6.505], [1.828, -9.152, 6.467], [1.828, -4.107, 6.467], [1.839, -6.641, 6.583], [1.839, -1.596, 6.583], [5.186, -6.652, 6.861], [5.186, -11.697, 6.861], [3.476, -7.803, 6.874], [3.476, -2.758, 6.874], [9.126, -9.978, 7.008], [9.126, -4.933, 7.008], [10.366, -6.66, 7.223], [10.366, -11.705, 7.223], [5.681, -9.193, 7.959], [5.681, -4.148, 7.959], [7.016, -7.485, 7.928], [7.016, -12.53, 7.928], [1.586, -10.247, 8.193], [1.586, -5.202, 8.193], [11.048, -9.111, 8.012], [11.048, -14.156, 8.012], [3.173, -8.876, 8.583], [3.173, -3.831, 8.583], [3.252, -6.34, 8.79], [3.252, -11.385, 8.79], [8.513, -8.822, 8.686], [8.513, -13.867, 8.686], [8.553, -6.32, 8.994], [8.553, -11.365, 8.994], [0.805, -6.847, 9.258], [0.805, -1.802, 9.258], [10.24, -7.563, 9.221], [10.24, -12.608, 9.221], [4.739, -10.086, 9.523], [4.739, -5.041, 9.523], [5.848, -6.874, 9.529], [5.848, -11.919, 9.529], [1.376, -9.385, 10.188], [1.334, -4.332, 10.211], [2.504, -7.584, 10.309], [2.498, -2.568, 10.318], [8.332, -10.087, 10.537], [8.353, -5.015, 10.553], [6.452, -9.365, 10.55], [6.471, -4.302, 10.528], [10.004, -8.865, 10.776], [10.075, -13.909, 10.784], [10.132, -6.314, 11.212], [10.075, -11.371, 11.048], [4.019, -8.857, 11.065], [4.023, -3.799, 11.037], [4.045, -6.321, 11.245], [4.082, -11.379, 11.34], [7.586, -6.685, 11.722], [7.597, -11.731, 11.776], [5.699, -7.643, 11.539], [5.734, -2.576, 11.608], [0.41, -10.067, 11.754], [0.29, -5.081, 11.807], [1.376, -6.883, 11.821], [1.488, -1.726, 11.941], [8.285, -9.314, 12.535], [8.296, -4.242, 12.508], [9.331, -7.63, 12.634], [9.496, -12.663, 12.598], [3.93, -10.176, 13.091], [3.882, -5.137, 12.951], [2.067, -9.333, 12.879], [2.037, -4.305, 12.762], [5.611, -9.034, 13.23], [5.59, -4.035, 13.097], [5.471, -6.6, 13.323], [5.468, -11.606, 13.512], [10.964, -8.678, 13.15], [10.88, -14.02, 13.274], [11.133, -6.484, 14.607], [10.932, -11.372, 13.594], [2.91, -6.562, 13.993], [2.812, -1.31, 14.614], [1.218, -7.68, 13.833], [1.355, -2.699, 13.803], [7.162, -10.486, 13.724], [7.052, -5.393, 13.576], [8.507, -6.819, 14.248], [8.485, -12.083, 14.255], [10.052, -21.399, 15.791], [7.719, -19.72, 16.381], [5.514, -18.23, 15.501], [3.317, -16.548, 15.974], [1.152, -14.725, 16.27], [10.219, -18.043, 16.034], [7.962, -16.32, 16.214], [5.601, -14.775, 16.257], [3.356, -13.1, 16.146], [1.158, -11.323, 16.294], [10.292, -14.762, 15.885], [7.889, -13.054, 16.048], [5.548, -21.53, 16.09], [3.373, -19.831, 16.142], [1.045, -18.169, 16.582], [10.099, -23.105, 18.409], [7.875, -21.495, 18.454], [5.603, -19.786, 18.441], [3.406, -18.109, 18.521], [1.11, -16.356, 18.521], [10.127, -19.783, 18.427], [7.912, -18.085, 18.491], [5.63, -16.464, 18.429], [3.389, -14.773, 18.501], [1.107, -13.062, 18.514], [10.129, -16.436, 18.433], [7.897, -14.727, 18.498], [5.629, -13.094, 18.47], [3.417, -11.408, 18.508], [1.107, -9.751, 18.582], [10.161, -21.477, 20.834], [7.897, -19.796, 20.834], [5.634, -18.114, 20.834], [3.37, -16.433, 20.834], [1.107, -14.751, 20.834], [10.161, -18.114, 20.834], [7.897, -16.433, 20.834], [5.634, -14.751, 20.834], [3.37, -13.069, 20.834], [1.107, -11.388, 20.834], [10.161, -14.751, 20.834], [7.897, -13.069, 20.834], [5.634, -21.477, 20.834], [3.37, -19.796, 20.834], [1.107, -18.114, 20.834], [10.161, -23.159, 23.164], [7.897, -21.477, 23.164], [5.634, -19.796, 23.164], [3.37, -18.114, 23.164], [1.107, -16.432, 23.164], [10.161, -19.796, 23.164], [7.897, -18.114, 23.164], [5.634, -16.432, 23.164], [3.37, -14.751, 23.164], [1.107, -13.069, 23.164], [10.161, -16.432, 23.164], [7.897, -14.751, 23.164], [5.634, -13.069, 23.164], [3.37, -11.388, 23.164], [1.107, -9.706, 23.164]]}, "notes_on_the_results": {"warnings": ["The ceramic's top, from which the height is taken, is at its highest O, and 0.32 Å above the bare face's. Of the atoms in its outer 1 Å, 3 of 10 O have risen by 0.18 to 1.08 Å, 4 of 4 Hf have risen by 0.11 to 0.26 Å and 2 of 10 O have sunk by 0.16 to 0.30 Å. The rest have kept their heights within 0.1 Å."]}, "run_times": ["search of a film's placings with PET-MAD (156 atoms): 259 s on 16 vCPUs (AMD EPYC).", "r²SCAN+rVV10 relaxation of a slab, 5 runs (60 to 156 atoms): 42 to 1,192 s each on 16 vCPUs (AMD EPYC, Intel Xeon).", "r²SCAN+rVV10 levels of a slab (156 atoms): 155 s on 16 vCPUs (AMD EPYC)."]}